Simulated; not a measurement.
{"formula": "C11H8HgI3N3O", "space_group": "C2/m", "property": "electric field gradients and quadrupole couplings", "method": {"name": "r²SCAN+rVV10", "program": "dft", "known_error": "These runs use's own PAW data, which differ from the ground state's."}, "notes": ["The gradients are for atoms at rest. Vzz is the tensor's principal value of largest size. A coupling is the size of eQVzz/h, for the isotope's tabulated quadrupole moment Q (Stone, IAEA, INDC(NDS)-0833, 2021). A site's number counts its element's sites in the structure's order.", "Spin–orbit coupling is left out, which can move the gradients at and beside Hg and I. In our tests it moved some heavy elements' by next to nothing, and Bi's in Bi₂Se₃ by over half.", "We haven't compared a gradient at Hg with measurement, so the known error doesn't cover it.", "Our tests had no ²H, and no ¹⁴N in a molecule. Where water or a CH₃, NH₃ or NH₄ group turns, a measured coupling is an average, and can be far smaller.", "The remaining notes are on the crystal's structure and ground state.", "In a crystal of molecules, the gap in r²SCAN+rVV10 was typically 35 to 45% narrower than by G₀W₀ in our tests."], "caution": "Some of these results are doubtful; see the notes after them.", "values": {"sites": {"Hg": {"Vzz_1e21_V_per_m2": -38.3, "asymmetry": 0.85, "Vzz_axis": "towards a neighbouring I", "isotope": "201Hg", "quadrupole_coupling_size_MHz": 358, "highest_NQR_line_MHz": 199}, "C1": {"Vzz_1e21_V_per_m2": 3.45, "asymmetry": 0.08}, "C2": {"Vzz_1e21_V_per_m2": 2.92, "asymmetry": 0.4}, "C3": {"Vzz_1e21_V_per_m2": 3.39, "asymmetry": 0.74}, "C4": {"Vzz_1e21_V_per_m2": 3.08, "asymmetry": 0.58}, "C5": {"Vzz_1e21_V_per_m2": 2.33, "asymmetry": 0.25}, "C6": {"Vzz_1e21_V_per_m2": -3.14, "asymmetry": 0.27}, "C7": {"Vzz_1e21_V_per_m2": 2.81, "asymmetry": 0.5}, "C8": {"Vzz_1e21_V_per_m2": -3.31, "asymmetry": 0.25}, "C9": {"Vzz_1e21_V_per_m2": 2.06, "asymmetry": 0.11}, "C10": {"Vzz_1e21_V_per_m2": 3.41, "asymmetry": 0.6}, "C11": {"Vzz_1e21_V_per_m2": 3.48, "asymmetry": 0.48}, "O": {"Vzz_1e21_V_per_m2": -15.4, "asymmetry": 0.06, "isotope": "17O", "quadrupole_coupling_size_MHz": 9.55, "highest_NQR_line_MHz": 2.86}, "N1": {"Vzz_1e21_V_per_m2": -7.84, "asymmetry": 0.47, "isotope": "14N", "quadrupole_coupling_size_MHz": 3.87, "highest_NQR_line_MHz": 3.36}, "N2": {"Vzz_1e21_V_per_m2": -6.41, "asymmetry": 0.36, "isotope": "14N", "quadrupole_coupling_size_MHz": 3.17, "highest_NQR_line_MHz": 2.66}, "N3": {"Vzz_1e21_V_per_m2": -10.1, "asymmetry": 0.46, "isotope": "14N", "quadrupole_coupling_size_MHz": 4.99, "highest_NQR_line_MHz": 4.32}, "H1": {"Vzz_1e21_V_per_m2": 2.76, "asymmetry": 0.05, "isotope": "2H", "quadrupole_coupling_size_MHz": 0.191, "highest_NQR_line_MHz": 0.146}, "H2": {"Vzz_1e21_V_per_m2": 2.73, "asymmetry": 0.05, "isotope": "2H", "quadrupole_coupling_size_MHz": 0.188, "highest_NQR_line_MHz": 0.144}, "H3": {"Vzz_1e21_V_per_m2": 2.67, "asymmetry": 0.06, "isotope": "2H", "quadrupole_coupling_size_MHz": 0.184, "highest_NQR_line_MHz": 0.141}, "H4": {"Vzz_1e21_V_per_m2": 2.78, "asymmetry": 0.08, "isotope": "2H", "quadrupole_coupling_size_MHz": 0.192, "highest_NQR_line_MHz": 0.148}, "H5": {"Vzz_1e21_V_per_m2": 3.25, "asymmetry": 0.2, "isotope": "2H", "quadrupole_coupling_size_MHz": 0.225, "highest_NQR_line_MHz": 0.18}, "H6": {"Vzz_1e21_V_per_m2": 2.63, "asymmetry": 0.08, "isotope": "2H", "quadrupole_coupling_size_MHz": 0.182, "highest_NQR_line_MHz": 0.14}, "H7": {"Vzz_1e21_V_per_m2": 2.73, "asymmetry": 0.11, "isotope": "2H", "quadrupole_coupling_size_MHz": 0.188, "highest_NQR_line_MHz": 0.147}, "H8": {"Vzz_1e21_V_per_m2": 2.68, "asymmetry": 0.08, "isotope": "2H", "quadrupole_coupling_size_MHz": 0.185, "highest_NQR_line_MHz": 0.143}, "I1": {"Vzz_1e21_V_per_m2": 70.1, "asymmetry": 0.0, "isotope": "127I", "quadrupole_coupling_size_MHz": 1166, "highest_NQR_line_MHz": 350}, "I2": {"Vzz_1e21_V_per_m2": 58.5, "asymmetry": 0.32, "isotope": "127I", "quadrupole_coupling_size_MHz": 972, "highest_NQR_line_MHz": 286}, "I3": {"Vzz_1e21_V_per_m2": 109, "asymmetry": 0.0, "isotope": "127I", "quadrupole_coupling_size_MHz": 1814, "highest_NQR_line_MHz": 544}}}, "structure": {"cell": {"a": 13.85, "b": 6.655, "c": 17.432, "beta": 103.19}, "sites": [["Hg", "4i", 0.1575, 0, 0.4506], ["C", "4i", 0.1379, 0, 0.8611], ["C", "4i", 0.1478, 0, 0.9423], ["C", "4i", 0.1977, 0, 0.2651], ["C", "4i", 0.1986, 0, 0.1216], ["C", "4i", 0.2199, 0, 0.8275], ["C", "4i", 0.2432, 0, 0.9911], ["C", "4i", 0.2518, 0, 0.2071], ["C", "4i", 0.314, 0, 0.8773], ["C", "4i", 0.3266, 0, 0.9583], ["C", "4i", 0.3428, 0, 0.3596], ["C", "4i", 0.396, 0, 0.301], ["O", "4i", 0.1081, 0, 0.1018], ["N", "4i", 0.2443, 0, 0.3413], ["N", "4i", 0.2627, 0, 0.0731], ["N", "4i", 0.3511, 0, 0.2254], ["H", "4i", 0.0639, 0, 0.8233], ["H", "4i", 0.0831, 0, 0.9669], ["H", "4i", 0.1173, 0, 0.2502], ["H", "4i", 0.2109, 0, 0.7641], ["H", "4i", 0.3352, 0, 0.1018], ["H", "4i", 0.3798, 0, 0.4216], ["H", "4i", 0.4001, 0, 0.9969], ["H", "4i", 0.4764, 0, 0.3163], ["I", "4i", 0.0299, 0, 0.6281], ["I", "4i", 0.3105, 0, 0.577], ["I", "4i", 0.4413, 0, 0.8309]], "relaxed_in": "r²SCAN+rVV10", "starting_structure": "a measured one from the Crystallography Open Database"}, "ground_state": {"method": "r²SCAN+rVV10", "program": "dft", "energy_above_hull_meV_per_atom": 258, "magnetic_order": "none"}, "notes_on_the_results": {"notes": ["Where the asymmetry is near 1, Vzz's sign and axis say little."]}, "run_times": {"this_property": ["r²SCAN+rVV10 single point with electric field gradients (54 atoms, 64 k-points): 62 s on 4 vCPUs (Intel Xeon)."]}}